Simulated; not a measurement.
{"formula": "Ca4Ir", "space_group": "I4_1/amd", "property": "optical response and colour of a metal", "method": {"name": "r²SCAN", "program": "dft", "known_error": "In our tests on 21 metals, its reflectance near 633 nm missed the measured one by 4 percentage points in the median, but by 19 to 28 in copper, TiN and AuAl₂, and in an earlier test by 38 in VN."}, "notes": ["The spectrum is that of independent particles, without local fields or spin–orbit coupling. The free electrons' damping isn't calculated, but taken as 0.1 eV. The transitions between bands are smeared by 0.1 eV, and their lifetimes, which would smooth peaks and dips, are left out.", "A reflectance is a flat surface's at normal incidence, and the colour is that of its mirror reflection in daylight. They and ε are means over polarisations. The film is free-standing and has that mean ε, and the sunlight is AM1.5G. The sphere is far smaller than the wavelength, and a value for a range is a mean over photon energy.", "The lowest plasmon is taken as the first energy at which ε₁ rises through zero with an ε₂ under 2, or under 5 if that zero is sharp. The strongest peak of energy loss can lie far higher."], "values": {"unscreened_plasma_energy_of_free_electrons_eV": 2.78, "least_unscreened_plasma_energy_over_polarisations_eV": 2.56, "polarisation_of_plasmon_and_onset": "along c", "lowest_plasmon_eV": 4.2, "interband_onset_eV": null, "width_of_clear_window_above_plasmon_eV": 0.0, "reflectance_percent": {"450 nm": 45, "550 nm": 46, "633 nm": 59, "650 nm": 60}, "permittivity_at_633_nm": {"ε1": -5.5, "ε2": 7.4}, "interband_ε2": {"0.5 eV": 41, "0.75 eV": 43, "1 eV": 43, "1.25 eV": 21, "1.5 eV": 12, "2 eV": 7.0, "3 eV": 5.6, "5 eV": 3.8}, "plasmonic_quality_−ε1/ε2_at_633_nm": 0.74, "colour_CIELAB": {"L*": 75, "a*": 7, "b*": 5, "C*": 8}, "sunlight_absorbed_by_an_opaque_piece_percent": 40, "daylight_through_a_10_nm_film_percent": 50, "width_of_hyperbolic_range_eV": 0.0, "absorption_of_a_small_sphere_in_water_um2_per_um3": {"400 to 700 nm": 39, "700 to 1350 nm": 7.2}, "mean_interband_ε2_from_800_to_2500_nm": 32}, "structure": {"origin_choice": 2, "cell": {"a": 9.048, "c": 8.205}, "sites": [["Ca", "16h", 0, 0.0531, 0.1914], ["Ir", "4a", 0, 0.75, 0.125]], "relaxed_in": "r²SCAN", "starting_structure": "a calculated one, made by putting other elements into a structure from the Materials Project or the Crystallography Open Database and relaxing it with the learned potential PET-OMat"}, "ground_state": {"method": "r²SCAN", "program": "dft", "energy_above_hull_meV_per_atom": 0, "magnetic_order": "none"}, "notes_on_the_results": {"notes": ["The free electrons' plasma energy is 2.78 eV (2.6 across c and 3.2 along c). The plasmon is given for light polarised along c, where the crystal conducts best. With the transitions between bands, the lowest plasmon lies at 4.20 eV, where that polarisation's ε₁ rises through zero and ε₂, with the free electrons' part, is 2.6. With such a loss a zero counts only if its width is under a fifth of its energy, and this one's width is 0.82 eV. By axis, the lowest plasmons are: none under 8 eV (a zero at 0.54 eV is too damped) across c and 4.20 eV along c.", "Up to 8 eV, the mean ε₂ of the transitions between bands has a local peak of 4.0 at 4.9 eV. For light polarised along c, the ε₂ of the transitions between bands is already over 1 at 0.3 eV, the lowest energy that is looked at, so no onset is given. It is over 1 at the plasmon, so no clear window, in which it would stay under 1, opens there.", "At 633 nm, depending on the polarisation, it reflects 55% across c and 65% along c, a contrast of 10 points.", "The absorption of a small sphere of it in water has no strong, clear peak between 0.5 and 5 eV, but rises to 93 μm² per μm³ by 5 eV. The sphere's plasmon needs ε₁ near −3.5 and a small ε₂.", "From 4.20 eV to 4.69 eV, ε₁ is negative for one polarisation and positive for another, and that is the widest of several such stretches. But to count as hyperbolic it has to be larger in size than ε₂ in both, and no such range is 0.05 eV wide. Within that stretch it comes nearest at 4.32 eV, where ε is −0.74 + 3.2i across c and 0.65 + 2.9i along c."]}, "run_times": {"this_property": ["r²SCAN single point with independent-particle optics (10 atoms, 192 k-points, 198 bands, k·p interpolation between the k-points): 2.0 min on 4 vCPUs (Intel Xeon)."]}}